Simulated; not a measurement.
{"formula": "C26H38N4NiO4", "space_group": "P-1", "property": "electric field gradients and quadrupole couplings", "method": {"name": "r²SCAN+rVV10", "program": "our DFT code", "known_error": "In our tests on 74 crystals, none a known magnet or with a U, 83 quadrupole couplings lay typically 10% from the measured ones, but small ones can be far off, and in four salts with nearly degenerate d orbitals Fe's Mössbauer splittings were mostly 1.6 to 3 times too large."}, "notes": ["The gradients are for atoms at rest. Vzz is the tensor's principal value of largest size. A coupling is the size of eQVzz/h, for the isotope's tabulated quadrupole moment Q (Stone, IAEA, INDC(NDS)-0833, 2021). A site's number counts its element's sites in the structure's order.", "The gradient at Ni is less sure than the known error says. In our repeats of gradients over 0.3 × 10²¹ V/m² that passed our other checks, our DFT code's and VASP's sizes differed by over a quarter at 17 of 48 sites of Ni and 12 of 44 of Ir, against 4% of all others.", "The gradients are those of the magnetic state, whose order, uneven filling of the orbitals or slight distortion can give a site a gradient or an asymmetry that the structure's symmetry forbids. Where it makes a site's atoms differ, the largest is given. An NQR line leaves out the hyperfine field of that order, which would split it.", "Our tests had no ²H, and no ¹⁴N in a molecule. Where water or a CH₃, NH₃ or NH₄ group turns, a measured coupling is an average, and can be far smaller.", "The remaining notes are on the crystal's structure and ground state.", "Without a U, the gap in r²SCAN+rVV10 of a compound with moments on an open d shell can be several times too narrow.", "r²SCAN+rVV10 can choose the wrong magnetic order, or give one to a crystal that really has none."], "caution": "Some of these results are doubtful; see the notes after them.", "values": {"sites": {"N1": {"Vzz_1e21_V_per_m2": -8.56, "asymmetry": 0.02, "Vzz_axis": "at 70° to its shortest bond (to C)", "isotope": "14N", "quadrupole_coupling_size_MHz": 4.23, "highest_NQR_line_MHz": 3.19}, "N2": {"Vzz_1e21_V_per_m2": -5.58, "asymmetry": 0.24, "Vzz_axis": "at 52° to its shortest bond (to C)", "isotope": "14N", "quadrupole_coupling_size_MHz": 2.76, "highest_NQR_line_MHz": 2.24}, "H1": {"Vzz_1e21_V_per_m2": 2.93, "asymmetry": 0.09, "isotope": "2H", "quadrupole_coupling_size_MHz": 0.203, "highest_NQR_line_MHz": 0.156}, "H2": {"Vzz_1e21_V_per_m2": 2.6, "asymmetry": 0.07, "isotope": "2H", "quadrupole_coupling_size_MHz": 0.18, "highest_NQR_line_MHz": 0.138}, "H3": {"Vzz_1e21_V_per_m2": 2.81, "asymmetry": 0.06, "isotope": "2H", "quadrupole_coupling_size_MHz": 0.194, "highest_NQR_line_MHz": 0.149}, "H4": {"Vzz_1e21_V_per_m2": 2.54, "asymmetry": 0.06, "isotope": "2H", "quadrupole_coupling_size_MHz": 0.176, "highest_NQR_line_MHz": 0.134}, "H5": {"Vzz_1e21_V_per_m2": 2.68, "asymmetry": 0.07, "isotope": "2H", "quadrupole_coupling_size_MHz": 0.185, "highest_NQR_line_MHz": 0.142}, "H6": {"Vzz_1e21_V_per_m2": 2.8, "asymmetry": 0.08, "isotope": "2H", "quadrupole_coupling_size_MHz": 0.193, "highest_NQR_line_MHz": 0.149}, "H7": {"Vzz_1e21_V_per_m2": 2.76, "asymmetry": 0.07, "isotope": "2H", "quadrupole_coupling_size_MHz": 0.191, "highest_NQR_line_MHz": 0.146}, "H8": {"Vzz_1e21_V_per_m2": 2.59, "asymmetry": 0.07, "isotope": "2H", "quadrupole_coupling_size_MHz": 0.179, "highest_NQR_line_MHz": 0.137}, "H9": {"Vzz_1e21_V_per_m2": 2.65, "asymmetry": 0.08, "isotope": "2H", "quadrupole_coupling_size_MHz": 0.183, "highest_NQR_line_MHz": 0.141}, "H10": {"Vzz_1e21_V_per_m2": 2.7, "asymmetry": 0.08, "isotope": "2H", "quadrupole_coupling_size_MHz": 0.186, "highest_NQR_line_MHz": 0.144}, "H11": {"Vzz_1e21_V_per_m2": 2.76, "asymmetry": 0.07, "isotope": "2H", "quadrupole_coupling_size_MHz": 0.191, "highest_NQR_line_MHz": 0.146}, "H12": {"Vzz_1e21_V_per_m2": 2.96, "asymmetry": 0.09, "isotope": "2H", "quadrupole_coupling_size_MHz": 0.205, "highest_NQR_line_MHz": 0.158}, "H13": {"Vzz_1e21_V_per_m2": 2.74, "asymmetry": 0.03, "isotope": "2H", "quadrupole_coupling_size_MHz": 0.189, "highest_NQR_line_MHz": 0.143}, "H14": {"Vzz_1e21_V_per_m2": 2.67, "asymmetry": 0.05, "isotope": "2H", "quadrupole_coupling_size_MHz": 0.184, "highest_NQR_line_MHz": 0.141}, "H15": {"Vzz_1e21_V_per_m2": 2.71, "asymmetry": 0.03, "isotope": "2H", "quadrupole_coupling_size_MHz": 0.187, "highest_NQR_line_MHz": 0.142}, "H16": {"Vzz_1e21_V_per_m2": 2.84, "asymmetry": 0.1, "isotope": "2H", "quadrupole_coupling_size_MHz": 0.197, "highest_NQR_line_MHz": 0.152}, "H17": {"Vzz_1e21_V_per_m2": 2.61, "asymmetry": 0.08, "isotope": "2H", "quadrupole_coupling_size_MHz": 0.181, "highest_NQR_line_MHz": 0.139}, "H18": {"Vzz_1e21_V_per_m2": 2.9, "asymmetry": 0.08, "isotope": "2H", "quadrupole_coupling_size_MHz": 0.2, "highest_NQR_line_MHz": 0.154}, "H19": {"Vzz_1e21_V_per_m2": 2.6, "asymmetry": 0.06, "isotope": "2H", "quadrupole_coupling_size_MHz": 0.18, "highest_NQR_line_MHz": 0.138}, "Ni": {"Vzz_1e21_V_per_m2": 8.05, "asymmetry": 0.4, "isotope": "61Ni", "quadrupole_coupling_size_MHz": 31.5, "highest_NQR_line_MHz": 16.2}, "C1": {"Vzz_1e21_V_per_m2": 2.62, "asymmetry": 0.07}, "C2": {"Vzz_1e21_V_per_m2": 2.45, "asymmetry": 0.89}, "C3": {"Vzz_1e21_V_per_m2": -3.07, "asymmetry": 0.53}, "C4": {"Vzz_1e21_V_per_m2": 2.07, "asymmetry": 0.16}, "C5": {"Vzz_1e21_V_per_m2": 2.52, "asymmetry": 0.39}, "C6": {"Vzz_1e21_V_per_m2": 2.51, "asymmetry": 0.08}, "C7": {"Vzz_1e21_V_per_m2": 1.19, "asymmetry": 0.55}, "C8": {"Vzz_1e21_V_per_m2": 1.81, "asymmetry": 0.39}, "C9": {"Vzz_1e21_V_per_m2": 4.25, "asymmetry": 0.09}, "C10": {"Vzz_1e21_V_per_m2": -0.44, "asymmetry": 0.64}, "C11": {"Vzz_1e21_V_per_m2": 3.22, "asymmetry": 0.29}, "C12": {"Vzz_1e21_V_per_m2": 2.33, "asymmetry": 0.51}, "C13": {"Vzz_1e21_V_per_m2": 2.71, "asymmetry": 0.6}, "O1": {"Vzz_1e21_V_per_m2": 12.5, "asymmetry": 0.92, "isotope": "17O", "quadrupole_coupling_size_MHz": 7.76, "highest_NQR_line_MHz": 2.08}, "O2": {"Vzz_1e21_V_per_m2": 17.2, "asymmetry": 0.73, "isotope": "17O", "quadrupole_coupling_size_MHz": 10.7, "highest_NQR_line_MHz": 2.95}}}, "structure": {"cell": {"a": 7.323, "b": 8.531, "c": 10.809, "alpha": 75.5, "beta": 72.03, "gamma": 70.97}, "sites": [["N", "2i", 0.0079, 0.2383, 0.8446], ["N", "2i", 0.286, 0.8618, 0.9369], ["H", "2i", 0.0115, 0.2612, 0.5008], ["H", "2i", 0.0052, 0.4921, 0.83], ["H", "2i", 0.1343, 0.5963, 0.0167], ["H", "2i", 0.1397, 0.6036, 0.2988], ["H", "2i", 0.1335, 0.8192, 0.2717], ["H", "2i", 0.1278, 0.3415, 0.9469], ["H", "2i", 0.2042, 0.1005, 0.6985], ["H", "2i", 0.2109, 0.3147, 0.6686], ["H", "2i", 0.2418, 0.001, 0.507], ["H", "2i", 0.3353, 0.1808, 0.4318], ["H", "2i", 0.3208, 0.1647, 0.7912], ["H", "2i", 0.3463, 0.5945, 0.4791], ["H", "2i", 0.3984, 0.567, 0.0893], ["H", "2i", 0.3854, 0.9326, 0.0705], ["H", "2i", 0.4684, 0.6437, 0.1989], ["H", "2i", 0.479, -0.0204, 0.3917], ["H", "2i", 0.5106, 0.7022, 0.8236], ["H", "2i", 0.5119, 0.616, 0.6404], ["H", "2i", 0.4277, 0.2126, 0.0277], ["Ni", "1a", 0, 0, 0], ["C", "2i", 0.0003, 0.3777, 0.9042], ["C", "2i", 0.0366, 0.84, 0.7744], ["C", "2i", 0.051, 0.1684, 0.3252], ["C", "2i", 0.0585, 0.7441, 0.5722], ["C", "2i", 0.1556, 0.7151, 0.2223], ["C", "2i", 0.197, 0.203, 0.7446], ["C", "2i", 0.2466, 0.7658, 0.7545], ["C", "2i", 0.2624, 0.6622, 0.5604], ["C", "2i", 0.3286, 0.0608, 0.4167], ["C", "2i", 0.3667, 0.6775, 0.1346], ["C", "2i", 0.3541, 0.7768, 0.8412], ["C", "2i", 0.3537, 0.6748, 0.6497], ["C", "2i", 0.4148, 0.8227, 0.0263], ["O", "2i", 0.0755, 0.0868, 0.1278], ["O", "2i", 0.2468, 0.0821, 0.3087]], "relaxed_in": "r²SCAN+rVV10", "starting_structure": "a measured one from the Crystallography Open Database"}, "ground_state": {"method": "r²SCAN+rVV10", "program": "our DFT code", "energy_above_hull_meV_per_atom": 167, "magnetic_order": "ferromagnetic", "kind_of_order_is_decided_in_this_method": false}, "notes_on_the_results": {"notes": ["By Löwdin's projections, N1's p orbital along the axis of Vzz holds 1.61 electrons, and the two across it 1.15 each on average; N2's p orbital along the axis of Vzz holds 1.52 electrons, and the two across it 1.22 each on average. These counts move charge from anions to cations, so they compare only between sites with like neighbours, and to about 0.03 electron. In our tests such counts followed large changes of a gradient, but not always those of about 10%.", "Where the asymmetry is near 1, Vzz's sign and axis say little.", "The remaining notes are on the crystal's structure and ground state.", "Its volume ends 7% smaller than in the measured structure from which it began. The calculation leaves out thermal and zero-point expansion.", "The magnetic order is undecided, since the lowest states are too close to rank with confidence. The spins lie 7.3 Å or more apart and hardly couple, so they would be paramagnetic at all but the lowest temperatures.", "The gap depends on the order: in r²SCAN+rVV10 and on the same k-points, another state, with opposed spins and no net moment, has a gap that is 0.06 eV wider."]}, "run_times": {"this_property": ["Our DFT code, r²SCAN+rVV10 single point with electric field gradients (73 atoms, 80 k-points, spin-polarised): 80 s on 16 vCPUs (AMD EPYC).", "Our DFT code, r²SCAN+rVV10 single point (73 atoms, 80 k-points, spin-polarised): 2.2 min on 16 vCPUs (AMD EPYC).", "Together these used 57 vCPU-minutes."]}}